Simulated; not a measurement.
{"formula": "Ca2Ge", "space_group": "Fm-3m", "property": "point defect", "of": {"defect": "Ga on Ge's site"}, "method": {"name": "DD-RSH-CAM supercell at one k-point, with the atoms held where r²SCAN left them after a search in PBEsol, and corrected for its size", "program": "VASP 6.6.1, with our DFT code for the band gap and the permittivities, and pydefect 0.10.1 for the correction", "known_error": "Four deep acceptors' levels were 0.4 to 1.2 eV deeper than measured."}, "notes": ["Each charge's spin was chosen at a k-point that splits degenerate levels, and in PBEsol unless another came close there, so a higher one may be the true one. Only the nearest neighbours are listed, so longer bonds may be left out."], "values": {"host_band_gap_eV": 1.1, "stable_charges": [1, 0, -1], "transition_levels": [{"charges": "+1/0", "above_valence_band_eV": 0.56, "below_conduction_band_eV": 0.54}, {"charges": "0/-1", "above_valence_band_eV": 0.91, "below_conduction_band_eV": 0.19}]}, "structure": {"cell": {"a": 7.172}, "sites": [["Ca", "8c", 0.25, 0.25, 0.25], ["Ge", "4a", 0, 0, 0]], "relaxed_in": "r²SCAN", "starting_structure": "a calculated one from the Materials Project"}, "ground_state": {"method": "r²SCAN", "program": "our DFT code", "energy_above_hull_meV_per_atom": 0, "magnetic_order": "none"}, "notes_on_the_results": {"notes": ["Charges from +3 to −1 were calculated, in a supercell of 48 atoms whose images lie 12.4 Å apart. There, at one mean-value k-point, away from Γ, VASP relaxed 15 defect structures with PBEsol, and then, with r²SCAN, the best at each charge that the defect held. A relaxation stops, often at its first step in the second functional, once it is predicted to gain under 4 meV more in the first or 8 meV in the second, and that gain is counted. One that runs out of steps may have up to 50 meV left. The size correction (after Kumagai and Oba) uses a static permittivity of 15.9.", "VASP then ran DD-RSH-CAM on five of the defect's structures and on the perfect cell, with the atoms held. Those are the states that were stable in r²SCAN or might become so, and the hybrid hasn't tested any other charge. The valence-band top is the perfect cell's highest level, moved by r²SCAN's step from its k-point to the true top, and the gap of 1.1 eV is DD-RSH-CAM's by our DFT code. DD-RSH-CAM's share of exact exchange falls from 100% at short range to 10% at long range, which is the inverse of the crystal's electronic permittivity, and is half way between at 0.4 Å.", "As the Fermi level rises through the gap, the defect's charge goes from +1 to 0, then −1. (+1/0) lies 0.56 eV above the valence-band top and 0.54 eV below the conduction-band bottom. (0/−1) lies 0.91 eV above the valence-band top and 0.19 eV below the conduction-band bottom.", "Counting from the valence-band top, the study from r²SCAN's energies, in HSE06's gap of 1.0 eV, has (+1/0) at 0.53 eV; (0/−1) at 0.93 eV. That puts (+1/0) 0.50 eV and (0/−1) 0.10 eV below HSE06's conduction-band bottom.", "At a charge of −1, it has 8 Ca at 3.10 Å, where Ge had 8 Ca at 3.11 Å. At a charge of 0, with one unpaired electron and 48% of the atoms' spin on one Ga, it has 8 Ca at 3.14 Å, where Ge had 8 Ca at 3.11 Å. At a charge of +1, with two unpaired electrons and 46% of the atoms' spin on one Ga, it has 8 Ca at 3.18 Å, where Ge had 8 Ca at 3.11 Å.", "The remaining notes are on the crystal's structure and ground state.", "At its size, the gap in r²SCAN is typically 20 to 40% too narrow, by our tests, and can be under half the real one."]}, "run_times": {"this_property": ["Our DFT code, r²SCAN DFPT permittivity and Born charges with their ground state (3 atoms, 6×6×6 k-mesh, further k-points of its own for the field's response): 22 s on 4 vCPUs (Intel Xeon).", "Our DFT code, RPA@r²SCAN dielectric matrix at one q-point with its ground state (3 atoms, 2×2×2 k-mesh, 828 empty bands, 150 eV screening cutoff): 15 s on 4 vCPUs (Intel Xeon).", "Our DFT code, DD-RSH-CAM single point (3 atoms, 6×6×6 k-mesh): 11 s on 16 vCPUs (Intel Xeon).", "Our DFT code, DD-RSH-CAM's screened stand-in single point with band energies (3 atoms, 6×6×6 k-mesh, bands at 2 k-points): 10 s on 16 vCPUs (AMD EPYC).", "Our DFT code, r²SCAN single point (3 atoms, 5×5×5 k-mesh): 4 s on 4 vCPUs (Intel Xeon).", "Our DFT code, HSE06 single point with band energies (3 atoms, 6×6×6 k-mesh, bands at 2 k-points): 12 s on 16 vCPUs (Intel Xeon).", "Our DFT code, r²SCAN single point with band energies (3 atoms, 6×6×6 k-mesh, bands at 4 k-points): 5 s on 4 vCPUs (Intel Xeon).", "Our DFT code, r²SCAN DFPT Γ-point phonons, permittivity and Born charges with their ground state (3 atoms, 6×6×6 k-mesh, further k-points of its own for the field's response): 25 s on 4 vCPUs (Intel Xeon).", "pydefect, finite-size charge corrections, 25 runs: 1 to 4 s each on 4 vCPUs, summing to 53 s.", "Its runs, timed or not, include those on the perfect crystal, and the semilocal search for the defect's structures."]}}